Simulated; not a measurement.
{"film": "amorphous In–Ga–Zn oxide (In:Ga:Zn = 1:1:4)", "defect": "an added H₂ molecule", "series": "H₂ molecules in amorphous In–Ga–Zn oxide (In:Ga:Zn = 1:1:4), from site to site", "method": "Plane-wave PAW DFT in our DFT code, at the one k-point (¼, ¼, ¼) and at the film's own fixed lattice. r²SCAN found the structures, with the middle of a smooth cutoff at 330 eV in the searches and then at 540 eV. HSE06, DD-PBE0 and HISS are single points at those structures, at 510 eV. DD-PBE0 has 1/ε∞ = 0.272 of exact exchange, by the film's calculated ε∞, and HISS is a double range-separated hybrid. An even number of electrons was relaxed without spin, and then tested for a lower magnetic state in r²SCAN, but in the hybrids only at saddles with a narrow gap. \"HSE06, relaxed\" is no single point, but has each structure converged again in HSE06. At each charge DFT relaxed starting structures about the site, and for a full shell that stayed there a learned potential proposed more. The lowest form at the site was taken, which needn't be the lowest in the cell. Where hops were searched, it then settled, step by step, into any lower minimum that it reaches with its electrons kept, either over less than 0.2 eV or, if that minimum is no hop away, by a way no higher than its lowest hop. Values are for the settled form unless they say otherwise. Only intact H₂ was searched, and a split pair may lie lower. Its turning is treated as a harmonic vibration, which is crude in a wide void. A formation energy has the Fermi level at the conduction edge, counts O from ½O₂ and H from ½H₂ at rest, and has Kumagai and Oba's correction for a charge's images. A level (q/q′) is the Fermi level at which those charges tie. Levels are counted from the same method's conduction edge in the perfect cell, with its atoms at rest, so a negative one is in the gap and a positive one in the band. That edge is at Γ, from a 2×2×2 mesh. Electrons that spread over more than a quarter of the atoms are the band's, and give no value. Atoms' shares and charges, lengths and harmonic wavenumbers are r²SCAN's. A free energy adds the ideal gas and three modes for each atom that comes or goes, and no other change in the film's vibrations or edges. To see whether the glass itself had relaxed, each full shell's form was undone, with any missing O put back in the best of up to 25 holes. A form one hop away wasn't, and may include such a gain. It's the end of one of the lowest few hops, and others may end lower. In, Ga and Zn count as bonded to O within 2.65, 2.35 and 2.5 Å, and to H within 2.45, 2.2 and 2.25. A bond to O is broken or made if it passes that by 0.15 Å on both sides. Coordinates are in Å from the O, the vacant site, the H or the middle of two H.", "film's_making": "The film is modelled by 6 cubic, periodic and stoichiometric cells of 156 atoms, with no surface and no hydrogen of their own. A learned potential cooled each from a melt, at 10 K/ps from 1,900 to 700 K, at no pressure. 2 more of this film's cells were dropped for beginning to crystallise. r²SCAN relaxed the cells to zero pressure, though a cube keeps a shear stress of about 1 GPa, and aged them: it put a vacancy (neutral, and +2) or a proton at each O, or a hydride beside each metal atom, relaxed, undid that and relaxed again, and kept any form that was over 0.04 eV lower with no O–O or metal–metal bond. A wider search can still find lower ones. A sputtered or ALD film isn't made so, and its structure may differ.", "known_errors": "At 34 sites r²SCAN's search was repeated with twice the effort and another seed. Of their 60 forms, 49 kept their energy within 0.05 eV. Seven came out lower, by up to 0.4 eV (about 30% of r²SCAN's gap), and four higher, by up to 0.75. Forms in five compositions were relaxed again in cells eight times as large, in r²SCAN at the lower cutoff and with no new search. Some bare vacancies then gave their electrons to the band, and fell by 0.4 to 1.5 eV (30% of r²SCAN's gap or more), so the small cell can hold forms that a film wouldn't. They were all three neutral ones whose filled level lay within 0.3 eV of the conduction edge, three of 13 from there to 0.7, and seven of nine at +1 within 0.6, but none of 13 deeper forms. With electrons kept at the defect, 39 levels moved by 0.05 eV (root mean square; 4% of that gap), and 81 formation energies by 0.06, but 20 others, in which more than five atoms move over 0.5 Å, by 0.18 (15%). At the same structures, 16 r²SCAN levels differed in VASP by 0.04 eV, and 40 formation energies by 0.07 (root mean squares; 3 and 5% of the gap). From each method's conduction edge, 29 levels lay on average 0.57 eV higher in r²SCAN than in the RPA with G₀W₀'s edge, and 0.40 higher in HSE06 (19 and 14% of G₀W₀'s gap). DD-PBE0's and HISS's differed from the RPA's by 2 and 5% of it (root mean squares), though their gaps are 17% wider.", "lab_check": "We found no measured energy of H₂ in such a film, so that is unchecked. In crystalline ZnO, r²SCAN's harmonic H–H stretch was 1.4% under the one that measured lines imply.", "cell": {"atoms": "In12 Ga12 Zn48 O84", "side_Å": 12.43, "film's_density_g/cm³": 5.7}, "site": "cell 2, site 75, an O that was chosen beside its cell's widest void", "cell's_gap_eV": {"r²SCAN": 1.26, "HSE06": 2.4, "DD-PBE0": 3.3, "HISS": 3.3, "HSE06, relaxed": 2.43}, "charges": [{"charge": "0", "starting_structures": "33, of which 5 went to another place or bonding", "hydrogen_is": "H₂", "hydrogen": [{"nearest_O_Å": 2.238, "other_H_Å": 0.751, "Bader_charge_e": 0.0}, {"nearest_O_Å": 2.265, "other_H_Å": 0.751, "Bader_charge_e": -0.02}], "from_the_chosen_site_Å": 2.26, "film's_change": {"furthest_move": "Zn by 1.25 Å", "move_over_0.5_Å": "2 Zn and 1 O", "bonds_broken": "2 Zn–O", "bonds_made": "1 Zn–O"}, "atoms_within_3.5_Å_xyz": "H -0.21 -0.17 0.26; H 0.21 0.17 -0.26; Zn 1.54 -0.91 1.54; Zn -0.23 2.02 1.47; O 0.80 -0.57 -2.32; O -0.13 -1.97 1.59; Zn -1.15 -0.54 -2.27; O 1.35 1.07 2.05; O -1.99 0.96 -1.57; O -1.99 1.03 1.64; Zn -2.77 0.19 0.07; Zn -0.68 2.43 -1.65; O 2.62 -1.54 0.13; Zn 1.91 -1.98 -1.51; O 0.21 3.23 -0.07; Zn 1.76 1.05 -2.74; Ga -0.51 -3.37 0.51", "H's_wavenumbers_cm⁻¹": [4224, 641, 571, 468, 403, 227], "formation_energy_eV": {"r²SCAN": 0.34, "HSE06": 0.45, "DD-PBE0": 0.42, "HISS": 0.3, "HSE06, relaxed": 0.46}, "a_lower_form_one_hop_away": {"hop": "from H₂ to one H on metal and a hydroxyl", "barrier_in_r²SCAN_eV": 0.27, "formation_energy_eV": {"r²SCAN": 0.19, "HSE06": 0.23, "DD-PBE0": 0.2, "HISS": 0.12, "HSE06, relaxed": 0.24}}, "to_add_for_a_free_energy_eV": {"for its H, against 0.05 bar of H₂": {"100 °C": 0.61}}}], "note_on_the_runs": "A run of rough relaxations has up to four, with the time of all and the steps of the longest.", "run_times": ["rough r²SCAN relaxations of a search, in our DFT code, 12 runs (156 to 158 atoms): 28 to 479 s each on 8 vCPUs (AMD EPYC, Intel Xeon).", "relaxations with a learned potential, and not DFT (158 atoms): 4 s on one shared H100.", "r²SCAN relaxation and single point, in our DFT code, 3 runs (156 to 158 atoms): 219 to 258 s each on 8 vCPUs (AMD EPYC).", "single points in HSE06, DD-PBE0, HISS, with the search for lower states, in our DFT code, 2 runs (156 to 158 atoms): 35 s each on one H200.", "HSE06 relaxation and single point, in our DFT code, 2 runs (156 to 158 atoms): 18 to 24 s each on one H200.", "r²SCAN force constants by finite differences, in our DFT code (158 atoms): 404 s on 8 vCPUs (AMD EPYC).", "the molecule H₂ in each method, in our DFT code (2 atoms): 51 s on one H200.", "single points in r²SCAN, HSE06, DD-PBE0, HISS, with the search for lower states, in our DFT code (156 atoms): 108 s on one H200.", "single points in HSE06, with the search for lower states, in our DFT code (156 atoms): 43 s on one H200."]}